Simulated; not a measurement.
{"formula": "CaLaNi2Ge4", "space_group": "Amm2", "property": "optical response and colour of a metal", "method": {"name": "r²SCAN", "program": "dft", "known_error": "In our tests on 21 metals, its reflectance near 633 nm missed the measured one by 4 percentage points in the median, but by 19 to 28 in copper, TiN and AuAl₂, and in an earlier test by 38 in VN."}, "notes": ["The spectrum is that of independent particles, without local fields or spin–orbit coupling. The free electrons' damping isn't calculated, but taken as 0.1 eV. The transitions between bands are smeared by 0.1 eV, and their lifetimes, which would smooth peaks and dips, are left out.", "A reflectance is a flat surface's at normal incidence, and the colour is that of its mirror reflection in daylight. They and ε are means over polarisations. The film is free-standing and has that mean ε, and the sunlight is AM1.5G. The sphere is far smaller than the wavelength, and a value for a range is a mean over photon energy. The dip is the lowest clear local minimum from 390 to 750 nm, and its place is only rough.", "r²SCAN misplaces the f levels of La, so the transitions from or to them are unreliable.", "The lowest plasmon is taken as the first energy at which ε₁ rises through zero with an ε₂ under 2, or under 5 if that zero is sharp. The strongest peak of energy loss can lie far higher. Over 8 eV ε₁ often grazes zero, so the plasmon can be many eV wide, and another zero could have counted. Its energy hasn't been tested against measurement."], "structure": {"cell": {"a": 4.161, "b": 4.27, "c": 16.942}, "sites": [["Ca", "2a", 0, 0, 0], ["La", "2b", 0.5, 0, 0.2173], ["Ni", "2a", 0, 0, 0.7879], ["Ni", "2b", 0.5, 0, 0.4258], ["Ge", "2a", 0, 0, 0.3598], ["Ge", "2a", 0, 0, 0.6489], ["Ge", "2b", 0.5, 0, 0.5628], ["Ge", "2b", 0.5, 0, 0.8592]], "relaxed_in": "r²SCAN", "starting_structure": "a calculated one from the Open Quantum Materials Database"}, "values": {"unscreened_plasma_energy_of_free_electrons_eV": 4.43, "least_unscreened_plasma_energy_over_polarisations_eV": 3.21, "polarisation_of_plasmon_and_onset": "along a", "lowest_plasmon_eV": 15.15, "interband_onset_eV": null, "reflectance_percent": {"450 nm": 41, "550 nm": 44, "633 nm": 45, "650 nm": 45}, "permittivity_at_633_nm": {"ε1": 1.6, "ε2": 13}, "dip_in_reflectance": {"wavelength_nm": 440, "reflectance_percent": 40}, "interband_ε2": {"0.5 eV": 49, "0.75 eV": 35, "1 eV": 24, "1.25 eV": 17, "1.5 eV": 14, "2 eV": 13, "3 eV": 12, "5 eV": 8.9}, "colour_CIELAB": {"L*": 72, "a*": 0, "b*": 4, "C*": 4}, "sunlight_absorbed_by_an_opaque_piece_percent": 46, "daylight_through_a_10_nm_film_percent": 33, "width_of_hyperbolic_range_eV": 0.0, "absorption_of_a_small_sphere_in_water_um2_per_um3": {"400 to 700 nm": 17, "700 to 1350 nm": 8.2}, "mean_interband_ε2_from_800_to_2500_nm": 26}, "ground_state": {"method": "r²SCAN", "program": "dft", "energy_above_hull_meV_per_atom": 5, "magnetic_order": "none"}, "notes_on_the_results": {"notes": ["The free electrons' plasma energy is 4.43 eV (5.1 along a, 4.7 along b and 3.2 along c). The plasmon is given for light polarised along a, where the crystal conducts best. That polarisation's ε₁ first rises through zero at 1.94 eV, but with an ε₂ of 13 that is too damped to count as a plasmon. The lowest zero that is sharp, or has little loss, is the plasmon at 15.15 eV.", "For light polarised along a, the ε₂ of the transitions between bands is already over 1 at 0.3 eV, the lowest energy that is looked at, so no onset is given. A clear window, in which it stays under 1 just above the plasmon, is looked for only where the plasmon lies under 5 eV.", "At 633 nm, depending on the polarisation, it reflects 46% along a, 41% along b and 47% along c, a contrast of 6 points.", "The absorption of a small sphere of it in water has no strong, clear peak between 0.5 and 5 eV, but rises to 57 μm² per μm³ by 5 eV. The sphere's plasmon needs ε₁ near −3.5 and a small ε₂.", "From 3.63 eV to 4.39 eV, ε₁ is negative for one polarisation and positive for another, and that is the widest of several such stretches. But to count as hyperbolic it has to be larger in size than ε₂ in both, and no such range is 0.05 eV wide. Within that stretch it comes nearest at 4.25 eV, where ε is −1.7 + 13i along a, 1.8 + 13i along b and −0.85 + 11i along c."]}, "run_times": {"this_property": ["r²SCAN single point with independent-particle optics (8 atoms, 384 k-points, 192-point k-mesh for the optics, 130 bands, k·p interpolation between the k-points): 2.0 min on 4 vCPUs (AMD EPYC)."]}}